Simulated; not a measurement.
{"what": "Decomposition of SiHF3 in the gas", "formula": "SiHF3", "about": "The first step by which one uncharged molecule falls into two, in the gas, which competes with atomic layer deposition. Routes of several steps, chains of radicals, reactions between molecules and those on surfaces weren't searched, and any of them can be far faster. The molecule is a precursor, a co-reactant or a possible by-product of a cycle that deposits a conductor, and may never have been made. Formulas show which atoms are joined, and no multiple bonds.", "method": {"program": "The DFT code, in Gaussian basis sets, with all electrons and scalar relativity (X2C), but for the values that are marked as in plane waves.", "search": "The learned potential OrbMol-v2 searched each species' shapes, conformers and spins. It also ranked the breaking of every bond outside a ring, and the usual eliminations, in which an atom or group moves through a ring of up to six to another that then leaves. It sought the saddles of up to six with low products. DFT followed the loss of each ligand from a metal, and what the potential found likeliest of the rest. Retro-ene steps, those that break two bonds of a ring, and most within one alkyl group weren't searched.", "structures": "The lowest few forms of each low spin, and the saddles, were relaxed in PBE0-D3(BJ), which also gave the harmonic vibrations. That used x2c-TZVPPall on C and H, and the energies' basis on other atoms.", "energies": "Single points on those structures, each with a search for lower electronic states, in x2c-TZVPPall (quadruple zeta from K on) with added diffuse functions, and with no counterpoise correction. Open shells are unrestricted, and so is a singlet where that lowers it. Each species has the spin that is lowest in ωB97M-V, which is the main method, and a saddle has the molecule's. ωB97M(2) is a double hybrid, which can fail badly for a partly filled d shell.", "CCSD(T)": "On restricted Hartree–Fock orbitals, in x2c-TZVPPall, plus MP2's change on going to x2c-QZVPPall with added diffuse functions. Hf to Hg instead have cc-pwCVTZ-PP and cc-pwCVQZ-PP, with core potentials. The valence is correlated, with any shells just under it. It isn't extrapolated to a complete basis.", "plane_waves": "Four functionals that are used on metals' surfaces are shown for comparison, and enter no rate. They are PAW single points on the same structures and spins, with 10 Å or more between periodic images, and cutoffs centred on 510 or 570 eV. RPBE has no dispersion, and optB88-vdW is close kin to rev-vdW-DF2, so their agreement shows little.", "thermal_terms": "An ideal gas of rigid rotors with unscaled harmonic vibrations, in one conformer. The entropy of modes under about 100 cm⁻¹ is damped by Grimme's formula. All the methods share these terms, and the spin–orbit shift.", "charges_and_bond_orders": "Intrinsic charges come from the DFT code's own form of intrinsic atomic orbitals, and bond orders are Wiberg–Mayer indices in similar orbitals.", "rates": "A channel with a saddle has transition-state theory's rate, with no tunnelling. One without is a rough ceiling, as no path was calculated: the equilibrium constant, times the rate at which its products would rejoin at every collision of hard spheres 5 Å across. That ceiling and kT/h cap every channel. A barrier to rejoining, a change of spin or the need to line up can make the real rate lower by powers of ten. Each is then slowed to 100 Pa of N2 by Lindemann and Hinshelwood's formula, with strong collisions and harmonic states. They're forward rates alone, and an error of 10 kJ/mol changes one 8-fold at 300 °C. The shared entropies' error can be tenfold too, and isn't in the spread."}, "check_against_measurements": "A check on 9 measured activation energies (of β-hydride elimination from alkyls of B, Al and Ga, and of the decay of SiH4, Si2H6 and GeH4) missed its marks, as only 5 gave a saddle in PBE0. With ωB97M-V added for such saddles, 9 of the same cases give one, and ωB97M-V is off by a mean of 10 kJ/mol (6.3%), and most on Si2H6, whose saddle lies under its products. Its changes between like molecules are 83% off, and too few are clear for a verdict. On 36 measured main-group bond enthalpies (nearly all to H, halogens or alkyls, and none of them to Ga or In), ωB97M-V is off by a mean of 10 kJ/mol (3.1%), and passes the marks that were set beforehand. Those had too few cases like this molecule's fastest channel to check it. Against 5 measured rates of silanes' and aluminium alkyls' eliminations at high pressure, the rates were off by a mean factor of 18.1 in ωB97M-V, 19.8 in PBE0-D3(BJ) and 86.0 in r²SCAN-D4. As free-energy barriers, in ωB97M-V, 8 differences between them of over 0.2 eV (0.68 on average) were 29% off, and 100% had the right sign. So ωB97M-V missed our pass mark (tenfold, with differences under 50% off and 85% right in sign). No transition metal's rate was checked, nor the slowing at low pressure.", "searched": {"starts_of_the_molecule": 16, "channels_ranked_by_the_learned_potential": 4, "saddles_sought": 1, "saddles_that_it_found": 1}, "channels": [{"reaction": "SiHF3 → SiF2 + HF", "how": "F and H join and leave the same Si", "products_less_the_molecule": {"enthalpy_at_298_K_kJ_per_mol": {"ωB97M-V": 275.6, "PBE0-D3(BJ)": 286.0, "r²SCAN-D4": 307.6, "ωB97M(2)": 281.7, "CCSD(T)": 292.6}, "agreement": "They agree on its sign, and span 32 kJ/mol, or 12% of ωB97M-V's.", "the_same_in_plane_waves": {"rev-vdW-DF2": 268.3, "r²SCAN+rVV10": 314.3, "optB88-vdW": 274.0, "RPBE": 250.2}, "PBE0-D3(BJ)_entropy_at_298_K_and_1_bar_J_per_mol_K": 152}, "saddle": {"notes": "It's the lowest of 16 tries with the learned potential, refined in PBE0-D3(BJ). It was followed downhill to both sides in PBE0-D3(BJ).", "over_the_molecule": {"enthalpy_at_298_K_kJ_per_mol": {"ωB97M-V": 353.1, "PBE0-D3(BJ)": 348.6, "r²SCAN-D4": 348.5, "ωB97M(2)": 363.9, "CCSD(T)": 374.3}, "agreement": "They agree on its sign, and span 26 kJ/mol, or 7% of ωB97M-V's.", "the_same_in_plane_waves": {"rev-vdW-DF2": 318.9, "r²SCAN+rVV10": 351.9, "optB88-vdW": 326.9, "RPBE": 314.5}, "PBE0-D3(BJ)_entropy_at_298_K_and_1_bar_J_per_mol_K": 18}, "in_PBE0-D3(BJ)": {"imaginary_wavenumber_cm⁻¹": 1312, "breaking": [{"bond": "Si–F", "length_Å": 1.885, "PBE0_order": 0.51}, {"bond": "Si–H", "length_Å": 1.65, "PBE0_order": 0.59}], "forming": [{"bond": "F–H", "length_Å": 1.18, "PBE0_order": 0.3}], "atoms_Å": "F 0.000 0.000 0.000; Si 1.006 1.515 -0.495; H 1.062 -0.134 -0.495; F 1.030 2.335 0.862; F -0.031 2.297 -1.405"}}, "forward_rate_at_300_°C": {"log10_per_s_in_100_Pa_of_N2": {"ωB97M-V": -18.3, "PBE0-D3(BJ)": -17.9, "r²SCAN-D4": -17.9, "ωB97M(2)": -19.2, "CCSD(T)": -20.2}, "in_ωB97M-V": {"at_high_pressure": {"log10_per_s": -18.2, "Arrhenius_energy_kJ_per_mol": 358, "log10_of_the_prefactor_per_s": 14.5}, "log10_of_the_share_of_10_Pa_of_this_reactant_that_this_step_alone_would_split_at_equilibrium": -6.6}}}, {"reaction": "SiHF3 → SiF3 + H", "how": "a covalent bond breaks", "products_less_the_molecule": {"enthalpy_at_298_K_kJ_per_mol": {"ωB97M-V": 422.1, "PBE0-D3(BJ)": 398.0, "r²SCAN-D4": 398.3, "ωB97M(2)": 419.0, "CCSD(T)": 422.7}, "agreement": "They agree on its sign, and span 25 kJ/mol, or 6% of ωB97M-V's.", "the_same_in_plane_waves": {"rev-vdW-DF2": 402.6, "r²SCAN+rVV10": 398.4, "optB88-vdW": 402.7, "RPBE": 379.5}, "PBE0-D3(BJ)_entropy_at_298_K_and_1_bar_J_per_mol_K": 120}, "ceiling_on_the_forward_rate_at_300_°C": {"log10_per_s_in_100_Pa_of_N2": {"ωB97M-V": -23.0, "PBE0-D3(BJ)": -21.0, "r²SCAN-D4": -21.0, "ωB97M(2)": -22.8, "CCSD(T)": -23.1}, "in_ωB97M-V": {"at_high_pressure": {"log10_per_s": -21.6, "Arrhenius_energy_kJ_per_mol": 423, "log10_of_the_prefactor_per_s": 17.0}, "log10_of_the_share_of_10_Pa_of_this_reactant_that_this_step_alone_would_split_at_equilibrium": -14.0}}}], "these_channels_together": {"conditions": "10 Pa of the vapour in 100 Pa of N2. In ωB97M-V at 300 °C the fastest is SiHF3 → SiF2 + HF, which has the rate of its saddle. It's for single molecules, with no oligomer counted.", "fastest_of_them_at_300_°C": "the same in every method", "log10_of_the_forward_rate_per_s": {"100 °C": {"ωB97M-V": -35.6, "PBE0-D3(BJ)": -35.0, "r²SCAN-D4": -35.0, "ωB97M(2)": -37.1, "CCSD(T)": -38.6}, "200 °C": {"ωB97M-V": -25.1, "PBE0-D3(BJ)": -24.6, "r²SCAN-D4": -24.6, "ωB97M(2)": -26.3, "CCSD(T)": -27.4}, "300 °C": {"ωB97M-V": -18.3, "PBE0-D3(BJ)": -17.9, "r²SCAN-D4": -17.9, "ωB97M(2)": -19.2, "CCSD(T)": -20.2}, "400 °C": {"ωB97M-V": -13.5, "PBE0-D3(BJ)": -13.2, "r²SCAN-D4": -13.2, "ωB97M(2)": -14.3, "CCSD(T)": -15.1}}, "spread_across_methods_in_powers_of_ten": {"100 °C": 3.6, "200 °C": 2.8, "300 °C": 2.3, "400 °C": 1.9}, "°C_at_which_the_forward_rate_reaches_0.01_per_s": {"ωB97M-V": "over 800", "PBE0-D3(BJ)": "over 800", "r²SCAN-D4": "over 800", "ωB97M(2)": "over 800", "CCSD(T)": "over 800"}, "°C_at_which_SiHF3 → SiF2 + HF_alone_would_split_1%_of_10_Pa_of_its_reactant_at_equilibrium": {"ωB97M-V": 625, "PBE0-D3(BJ)": 660, "r²SCAN-D4": 730, "ωB97M(2)": 645, "CCSD(T)": 685}}, "species": [{"species": "SiHF3", "spin_in_ωB97M-V": "singlet", "in_PBE0-D3(BJ)": {"bond_lengths_Å": {"Si–F": [1.57], "Si–H": [1.46]}, "dipole_moment_D": 1.34, "highest_filled_level_eV": -11.26, "orbital_gap_eV": 11.25, "zero_point_energy_kJ_per_mol": 47.0, "entropy_at_298_K_J_per_mol_K": 278, "atoms_Å": "F 0.000 0.000 0.000; Si 1.200 0.806 -0.621; H 2.209 -0.104 -1.154; F 1.814 1.719 0.503; F 0.634 1.735 -1.757"}}, {"species": "SiF3", "spin_in_ωB97M-V": "doublet", "in_PBE0-D3(BJ)": {"bond_lengths_Å": {"Si–F": [1.58]}, "atoms_Å": "F 0.000 0.000 0.000; Si -0.700 -0.562 -1.301; F -0.827 -2.131 -1.149; F -2.160 0.041 -1.370"}}, {"species": "H", "spin_in_ωB97M-V": "doublet"}, {"species": "HF", "spin_in_ωB97M-V": "singlet", "in_PBE0-D3(BJ)": {"bond_lengths_Å": {"F–H": [0.92]}, "atoms_Å": "F 0.000 0.000 0.000; H -0.915 -0.015 -0.076"}}, {"species": "SiF2", "spin_in_ωB97M-V": "singlet", "in_PBE0-D3(BJ)": {"bond_lengths_Å": {"Si–F": [1.6]}, "atoms_Å": "F 0.000 0.000 0.000; Si 1.590 -0.198 -0.012; F 1.700 -1.678 -0.615"}}], "relaxed_again_in_plane_waves": {"method": "From the same search, relaxed in rev-vdW-DF2 with the spin held, and with vibrations by finite differences. Its entropy is harmonic, at 1 bar, with softer modes raised to 50 cm⁻¹.", "species": [{"species": "SiHF3", "in_rev-vdW-DF2": {"spin": "singlet", "entropy_at_298_K_J_per_mol_K": 279, "wavenumbers_cm⁻¹_(imaginary_as_negative)": "288 288 400 804 804 812 954 954 2295"}}]}, "run_times": ["search over shapes, conformers and spins, with the learned potential OrbMol-v2, 4 runs (2 to 5 atoms): 8 to 15 s each on 4 vCPUs (AMD EPYC, Intel Xeon).", "rev-vdW-DF2 relaxations and vibrations in plane waves, in the DFT code (5 atoms): 248 s on 8 vCPUs (AMD EPYC).", "single points in four functionals in plane waves, in the DFT code, 7 runs (1 to 5 atoms): 49 to 88 s each on 8 vCPUs (AMD EPYC).", "PBE0-D3(BJ) relaxations and vibrations, in the DFT code, 5 runs (1 to 5 atoms): 3 to 56 s each on 4 vCPUs (AMD EPYC).", "single points in four functionals, with PBE0's charges and bond orders, in the DFT code, 6 runs (1 to 5 atoms): 4 to 28 s each on 4 vCPUs (AMD EPYC).", "survey of the ways to fall apart, with the learned potential OrbMol-v2 (5 atoms): 16 s on 4 vCPUs (AMD EPYC).", "CCSD(T) in a triple-zeta basis, and MP2 in a quadruple-zeta one, in the DFT code, 6 runs (1 to 5 atoms): 2 to 21 s each on 4 vCPUs (AMD EPYC).", "search for a saddle point, with the learned potential OrbMol-v2 (5 atoms): 37 s on 4 vCPUs (AMD EPYC).", "PBE0-D3(BJ) saddle search and vibrations, in the DFT code (5 atoms): 64 s on 4 vCPUs (AMD EPYC)."]}